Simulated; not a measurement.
{"formula": "Cs3Cu2I5", "space_group": "Pnma", "property": "an insulator's optical gap, which is its quasiparticle gap less the exciton's binding", "method": {"name": "G₀W₀ with the Bethe–Salpeter equation, starting from the crystal as relaxed in r²SCAN+rVV10", "program": "dft", "as_run": ["Optical gap by G₀W₀ and the Bethe–Salpeter equation, in the DFT code, from r²SCAN's states on its structure from r²SCAN+rVV10. Spin–orbit coupling, phonons and the ions' screening are left out."], "by_quantity": ["optical gap: G₀W₀ and the Bethe–Salpeter equation, for the lowest exciton, which may be dark or indirect"], "in_general": "The lowest singlet exciton's binding energy is taken off G₀W₀'s gap from r²SCAN. Spin–orbit coupling, phonons and the ions' screening are left out. The result missed 45 measured optical gaps above 3 eV by 0.4 eV on average, against HSE06's 0.8. It averaged 0.3 eV too low above 5 eV. Those tests extrapolated the basis, where this calculation takes the DFT code's correction for it, and their errors needn't hold where compact d or f levels form a band edge. The DFT code calculates the quasiparticle levels and solves the equation. Our own scripts extrapolate both in k-points, apply the DFT code's correction for the incomplete basis, subtract the binding from the gap, and use the Wannier–Mott formula for an exciton that is too wide.", "caveats": ["No parameter was fitted to measurement, but r²SCAN is G₀W₀'s usual start here because it came nearest to measured gaps in tests, which may have included this crystal."]}, "notes": ["Optical gap by G₀W₀ and the Bethe–Salpeter equation, in the DFT code, from r²SCAN's states on its structure from r²SCAN+rVV10. Spin–orbit coupling, phonons and the ions' screening are left out."], "caution": "Some of these results are doubtful; see the notes after them.", "structure": {"cell": {"a": 10.089, "b": 11.576, "c": 14.145}, "sites": [["Cs", "4c", 0.0887, 0.25, 0.0505], ["Cs", "8d", 0.0521, 0.5107, 0.3224], ["Cu", "4c", 0.2118, 0.25, 0.4548], ["Cu", "4c", 0.2409, 0.25, 0.6268], ["I", "4c", 0.1593, 0.25, 0.7938], ["I", "4c", 0.2957, 0.25, 0.2841], ["I", "4c", 0.4615, 0.25, 0.0116], ["I", "8d", 0.1938, 0.5589, 0.0497]], "relaxed_in": "r²SCAN+rVV10", "starting_structure": "a measured one from the Crystallography Open Database"}, "values": {"optical_gap_by_G₀W₀_and_the_Bethe–Salpeter_equation_in_eV": 3.9, "energy_of_the_lowest_direct_exciton_by_G₀W₀_and_the_Bethe–Salpeter_equation_in_eV": 3.9, "excess_of_the_least_direct_gap_over_the_band_gap_by_G₀W₀_before_the_exciton_in_eV": 0, "binding_energy_of_the_exciton_that_the_optical_gap_counts_in_eV": 0.71, "band_gap_by_G₀W₀_before_the_exciton_in_eV": 4.61, "is_found_to_have_a_dark_or_weak_lowest_exciton_with_no_bright_line_within_0.4_eV_(counted_as_no_if_its_brightness_isn't_calculated)": false}, "notes_on_the_results": {"notes": ["Band gap by G₀W₀: 4.61 eV, direct, at Γ. Other k-points, in another valley or along a flat band, lie so near an edge in energy that whether the gap is direct is too close to tell. Taken at face value, the valence band is 0.03 eV lower at the zone-boundary point k = (0.5, 0, 0) than at Γ. Here k is in the reciprocal axes of the conventional cell.", "On r²SCAN's bands, all moved by one shift, the equation binds the lowest singlet exciton by 0.77 eV below the least direct gap, with an electronic permittivity of 3.16 in the random-phase approximation, after numerical corrections to the 0.73 and 0.67 eV that meshes of 4 and 8 k-points give. On G₀W₀'s own levels, by a run on a coarse mesh, that becomes 0.71 eV.", "Whether the lowest singlet is bright is not settled, since a finer mesh or more bands may change the order of the lowest levels.", "Optical gap: 3.90 eV, with a numerical error of about 0.26 eV. That error's share from the basis isn't measured for this crystal, but is taken as 40% of G₀W₀'s correction for it, and at least 0.25 eV.", "The compact d levels of Cu converge very slowly with the basis in GW, so where they form a band edge, the gap rests on the DFT code's correction for that basis, and may be off by a few tenths of an eV. Spin–orbit coupling narrows r²SCAN's gap by 0.08 eV, which isn't included."], "on_the_method": {"caveats": ["The compact d levels of Cu converge very slowly with the basis in GW, so where they form a band edge, the gap rests on the DFT code's correction for that basis, and may be off by a few tenths of an eV."], "uncertainty_of_the_calculation": {"optical gap": "0.26 eV"}}}, "run_times": {"this_calculation": ["G₀W₀@r²SCAN quasiparticle energies with their ground state, 2 runs (40 atoms, 4,051 bands, 100 eV screening cutoff): 4.8 min (2 k-points) and 6.4 min (4 k-points) on 60 vCPUs.", "G₀W₀@r²SCAN quasiparticle energies without the basis correction, with their ground state (40 atoms, 4 k-points, 4,051 bands, 100 eV screening cutoff): 3.0 min on 60 vCPUs (Intel Xeon).", "G₀W₀@r²SCAN quasiparticle energies with the basis correction, with their ground state (40 atoms, 4 k-points, 2,216 bands, 100 eV screening cutoff): 1.8 min on 60 vCPUs (Intel Xeon).", "r²SCAN single point (40 atoms, 8 k-points): 34 s on 4 vCPUs (AMD EPYC).", "r²SCAN single point (40 atoms, 24 k-points): 25 s on 16 vCPUs (AMD EPYC).", "r²SCAN single point with band energies, 4 runs (40 atoms): from 17 s (8 k-points, bands at 5 k-points) to 79 s (24 k-points, bands at 53 k-points) on 16 vCPUs, summing to 3.6 min.", "r²SCAN DFPT permittivity and Born charges with their ground state (40 atoms, 8 k-points, 48-point k-mesh for the field's response in a reduced basis): 27 min on 32 vCPUs (AMD EPYC).", "BSE@r²SCAN singlet and triplet excitons with their ground state and RPA screening, 3 runs (40 atoms, 51 valence and 12 conduction bands, 1,327 empty bands in the screening, 50 eV screening cutoff): from 18 min (8 k-points) to 27 min (4 k-points) on 16 vCPUs, summing to 68 min.", "BSE@r²SCAN singlet and triplet excitons with their ground state and RPA screening (40 atoms, 4 k-points, 96 valence and 35 conduction bands, 4,329 empty bands in the screening, 110 eV screening cutoff): 40 min on 32 vCPUs (AMD EPYC).", "BSE@r²SCAN singlet and triplet excitons with their ground state and RPA screening, out of memory (40 atoms, 4 k-points, 136 valence and 47 conduction bands, 4,329 empty bands in the screening, 110 eV screening cutoff): 1 s on 16 vCPUs (AMD EPYC).", "BSE@r²SCAN singlet and triplet excitons with their ground state and RPA screening, out of memory (40 atoms, 4 k-points, 136 valence and 47 conduction bands, 4,329 empty bands in the screening, 110 eV screening cutoff): 4 s on 60 vCPUs (AMD EPYC).", "BSE@G₀W₀@r²SCAN singlet exciton with its quasiparticle energies and ground state (40 atoms, 4 k-points, 51 valence and 12 conduction bands, 3,751 empty bands in the screening, 100 eV screening cutoff): 3.2 h on 32 vCPUs (AMD EPYC).", "r²SCAN+SOC single point with band energies (40 atoms, 8 k-points, with a search for the band edges over many further k-points): 2.4 min on 16 vCPUs (AMD EPYC).", "Together these used 174 vCPU-hours."]}}